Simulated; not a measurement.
{"material": "amorphous In₉₂Sn₈ oxide", "nominal_atomic_percent": {"In": 36.22, "O": 60.63, "Sn": 3.15}, "how_its_cells_were_made": "The learned potential PET-MAD-S 1.6 cooled 6 melts of about 100 atoms (starting temperature 3100 to 3500 K) at 67 to 230 K/ps, with its pressure corrected to DFT's, to 45% of their starting temperature, and then to 300 K in a few ps. VASP, in r²SCAN+rVV10 without spin, then relaxed each glass's atoms and volume at 0 K. Springs kept the hot anions from pairing. So fast a quench leaves more disorder than a real glass has, and the composition may really crystallise or unmix.", "cell": "Number 3 of 6. One cell's values scatter about the glass's.", "atoms_in_the_cell": {"In": 36, "O": 60, "Sn": 3}, "structure": {"method": "A learned potential's quench, last relaxed in r²SCAN+rVV10 by our DFT code.", "cubic_cell_side_angstrom": 10.925, "positions_angstrom": {"In": [[9.95, 4.19, 3.56], [6.26, 7.96, 0.31], [2.6, 0.67, 9.67], [3.46, 7.76, 9.47], [0.63, 5.93, 0.57], [4.38, 5.34, 6.58], [10.65, 2.08, 0.19], [9.6, 5.33, 7.63], [0.01, 2.4, 7.16], [4.95, 2.94, 3.88], [9.05, 10.91, 8.16], [4.5, 0.13, 1.7], [3.7, 7.86, 2.38], [9.76, 1.03, 4.3], [2.67, 3.13, 1.27], [2.01, 5.38, 3.64], [9.77, 7.42, 2.82], [1.12, 10.17, 7.02], [5.27, 3.85, 9.44], [6.82, 7.71, 8.05], [9.19, 8.31, 5.99], [6.69, 0.09, 5.99], [7.49, 2.26, 1.45], [5.97, 0.23, 9.25], [8.12, 2.75, 9.12], [1.82, 2.08, 4.13], [8.43, 5.49, 10.82], [9.03, 9.35, 0.01], [7.18, 3.49, 6.02], [0.18, 7.72, 9.12], [4.09, 9.03, 5.95], [1.02, 9.83, 0.88], [6.8, 6.35, 4.69], [2.15, 4.5, 9.07], [1.34, 7.1, 5.93], [3.86, 1.85, 7.08]], "O": [[8.89, 3.44, 7.2], [6.84, 6.04, 1.0], [7.24, 4.73, 9.2], [10.6, 9.58, 8.47], [1.77, 6.54, 9.74], [8.29, 10.53, 4.49], [1.84, 1.06, 7.74], [5.64, 9.74, 4.65], [7.94, 7.66, 9.93], [3.37, 2.69, 9.03], [10.05, 1.75, 9.05], [1.11, 3.63, 2.79], [6.57, 0.52, 2.17], [0.65, 4.29, 7.67], [10.61, 7.08, 7.17], [8.26, 4.74, 4.62], [8.01, 6.56, 6.77], [2.59, 10.57, 5.41], [5.38, 8.64, 9.29], [6.44, 2.16, 10.27], [6.4, 1.89, 4.98], [1.69, 1.32, 0.5], [5.44, 9.14, 1.9], [7.8, 9.41, 7.09], [7.83, 10.58, 9.87], [2.78, 8.04, 4.38], [8.16, 7.87, 4.19], [4.18, 4.2, 0.24], [1.14, 3.94, 10.89], [3.58, 1.72, 2.68], [9.77, 5.63, 1.73], [5.4, 3.4, 7.36], [9.2, 2.33, 2.75], [10.21, 0.04, 0.6], [2.74, 9.8, 2.19], [0.05, 6.14, 4.26], [6.2, 3.6, 2.31], [4.86, 10.91, 7.33], [8.11, 8.67, 1.74], [0.25, 8.95, 5.44], [10.87, 2.77, 5.05], [2.51, 8.38, 7.36], [5.29, 6.66, 3.17], [0.69, 0.5, 3.5], [4.4, 0.24, 10.58], [8.9, 3.26, 0.18], [10.24, 0.51, 6.42], [5.36, 7.31, 6.4], [5.62, 4.67, 5.09], [3.99, 5.59, 8.6], [2.55, 5.48, 5.66], [10.72, 8.07, 0.23], [7.35, 1.21, 7.7], [3.68, 4.41, 2.83], [3.34, 2.72, 5.32], [0.17, 8.95, 2.67], [2.14, 9.49, 10.01], [10.09, 5.8, 9.64], [1.98, 6.62, 1.98], [4.33, 7.05, 0.49]], "Sn": [[5.16, 5.25, 1.68], [7.04, 9.67, 3.14], [1.54, 9.65, 3.93]]}}, "density": {"method": "The volume that VASP's r²SCAN+rVV10 gave after the learned potential's quench.", "known_error": "It was 4% from the measured density (root mean square) in 45 oxide glasses and dense films.", "g_per_cm3": 6.94}, "thermal_conductivity": {"method": "Calculated by the harmonic theory of Allen and Feldman, in r²SCAN+rVV10 without spin, by our plane-wave PAW DFT code. That relaxed the cell's atoms again at its volume, to 0.003 eV/Å, and found its force constants by perturbation theory, at 500 eV and Γ. They were interpolated to 4×4×4 wavevectors, with the long-ranged forces of the Born charges. A mode's diffusivity sums its couplings to the others by the heat flux, and we gave that sum's delta function a Gaussian's standard deviation of 1 meV, which is four spacings of the lower half of the modes. The modes have Bose–Einstein statistics, and the structure is frozen at every temperature. Anharmonicity, the long free paths of sound waves, any electrons' heat and a film's interfaces are left out.", "known_error": "It usually reads low, and it failed its check on films. For about 55 bulk oxide glasses at room temperature, it gave a median 0.8 of the measured value, and 0.65 to 1.1 for eight in ten. About a quarter of those were measured as diffusivities, which we multiplied by our own heat capacities. For 19 oxide and nitride films the median was 0.8 too, but that range was 0.5 to 1.6, and it predicted the changes between one laboratory's films no better than assuming none. In–Zn and In–Ga–Zn oxides read 0.45 to 0.75, and no oxide of Hf or Zr could be checked. Other temperatures are nearly unchecked, and the cold values can be much lower still, as Si₃N₄'s was at 100 K.", "at_300_k_w_per_m_k": 0.821, "along_x_y_and_z_at_300_k_w_per_m_k": [0.866, 0.785, 0.811], "by_temperature_w_per_m_k": {"100 K": 0.459, "150 K": 0.606, "200 K": 0.707, "250 K": 0.775, "300 K": 0.821, "400 K": 0.875, "500 K": 0.904, "600 K": 0.921}}, "dielectric_response": {"method": "Perturbation theory in r²SCAN+rVV10 by our DFT code, on a shifted 2×2×2 mesh, with the ions' part from the harmonic modes at Γ. One soft mode can dominate that part in a cell.", "known_error": "These weren't themselves checked against measurements. In 356 oxide cells both constants were a median 2% above those of a method in VASP, whose static constant erred by about 25% against measured oxides. That one was 1.6 to 1.8 times too high for five of nine films with much La or Zr, and only 0.4 to 0.6 of the four highest measured constants, those of Nb₂O₅, SrTa₂O₆, LaLuO₃ and a bismuth borate.", "electronic_dielectric_constant": 4.57, "static_dielectric_constant": 15.5, "mean_born_charges_e": {"In": 3.28, "O": -2.17, "Sn": 4.06}}, "notes_on_the_results": {"remarks": ["2 of the 6 melts showed Bragg peaks at first, and ended amorphous only when cooled again, faster."]}, "run_times": ["r²SCAN+rVV10 relaxation, perturbation theory with a field and Allen–Feldman sums in our DFT code (99 atoms): 646 s on 16 vCPUs (AMD EPYC)."]}